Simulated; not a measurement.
{"material": "amorphous ZrO₂", "defect": "interstitial Pt", "method": "These results are calculated by density functional theory, in the hybrid HSE06 unless a key names another functional. The film is modelled by 6 periodic cells, with no surface, which were chosen from 12 for a low energy and a wide gap. First the learned potential PET-MAD-S 1.6 quenched them from the melt at about 70 K/ps, with springs to keep hot anions from pairing. r²SCAN then aged each by keeping whichever of over 100 local disturbances lowered it, and r²SCAN+rVV10 relaxed it to zero stress. Plain r²SCAN then relaxed its atoms once more. Each site is a random hollow of a cell. The film only relaxes about the defect, and isn't melted or annealed with it, so an impurity that was there during growth may be bonded otherwise. The search can move the defect by a bond or more, and to another place at each charge. Our plane-wave PAW DFT code relaxed each charge at fixed volume and spin, first in r²SCAN (500 eV) from distorted starts and from the neighbouring charges' structures, and then in HSE06 (450 eV) from the best of those, at Γ. Spin–orbit coupling and zero-point motion are left out. Charged cells have Kumagai and Oba's correction, and vertical levels that of Gake et al., both in our own code, with the film's dielectric constants from perturbation theory in r²SCAN, at Γ in one to three of its cells.", "known_error": "In our tests, mostly on vacancies, H and main-group guests in oxides and nitrides, a site's thermodynamic level in HSE06 moved by 0.05 eV in VASP at the same structures (root mean square), by 0.2 in a cell four times as large, and by 0.2 with 60% more starts, which moved a mean of six sites by 0.1. Most hardly moved, and a few by 1 eV or more. Those starts moved HSE06's vertical levels by 0.4 eV, and formation energies in both HSE06 and r²SCAN by 0.2, apart from two sites in Si₃N₄. Where we compared them, HSE06's gaps of such cells lay from about 1.5 eV under measured ones (SiO₂ and AlN) to about 1 over (Nb₂O₅), so whether a level near an edge is in a real film's gap isn't settled.", "check_against_measurements": "In HSE06, eleven vertical levels in amorphous oxides were 0.9 eV from measured absorption, photoemission and detrapping energies (root mean square), which misses our bar of 0.6, though an absorption also has the attraction that these leave out. The error in a change was 1.2 eV, against 2.1 for predicting none. HSE06's thermodynamic levels in two silicate glasses failed against redox potentials in melts: under 80% of pairs were in order, and changes were worse than predicting none. A melt compensates each charge and these cells don't, and the errors follow the defect's charge, by about 1 eV for each unit.", "definitions": "A level is the Fermi level at which two relaxed charges are equal in energy, whatever barrier lies between them. A vertical level keeps the atoms of its first charge, and has no attraction between electron and hole. Each method's edges are its own highest filled and lowest empty levels of the same cell with nothing added. They can be tail states, and they and the film's own traps can lie on the miscoordinated atoms that a fast quench leaves. U is the level at which a charge gains an electron less that at which it loses one. It is given only at sites where every carrier is on or beside the defect, and the spin on the Pt changes in both steps with no bond between anions made or broken, so its mean needn't be the difference of the mean levels. A carrier counts as spread if under about half of it lies in a sphere of 15 atoms' volume. So small a cell can't hold a shallow, hydrogen-like state. A state with no unpaired electron is spin-restricted. Each method has its own state of each charge, which is the lowest that it found, except that one with a spread carrier has to be 0.7 eV lower to count, and one with a carrier trapped elsewhere 0.5 eV. Charges that weren't tried can be lower, as the film itself can trap further carriers. A bond is any contact within 0.45 Å of the covalent radii's sum that no third atom bridges at over 80°. Formation energies have the Fermi level at the method's own valence edge, and exchange atoms with fcc Pt. They leave out what the glass itself gained, where undoing the defect shows a gain. If the Pt held all the change, its formal valence would be the charge. An atom's spin or share is that in its Voronoi cell.", "charges_tried": ["+4", "+3", "+2", "+1", "0", "−1"], "site": "6 of 6", "place_angstrom": [8.55, 7.55, 0.51], "the_host_cells_atoms_by_number_of_bonds_in_r2scan": {"O": {"2": 3, "3": 46, "4": 23}, "Zr": {"5": 1, "6": 15, "7": 19, "8": 1}}, "structure_before_relaxing_made_from_the_r2scan_host": {"lattice_angstrom": [[10.994, 0.081, 0.074], [0.081, 10.905, 0.126], [0.074, 0.126, 11.398]], "positions_angstrom": {"O1": [4.86, 6.27, 2.72], "O2": [1.33, 9.78, 9.16], "O3": [1.56, 4.63, 2.19], "O4": [8.63, 9.08, 5.44], "O5": [1.15, 8.59, 0.86], "O6": [3.17, 3.55, 7.18], "O7": [1.29, 1.63, 1.76], "O8": [3.25, 0.79, 4.55], "O9": [8.78, 1.88, 11.35], "O10": [1.94, 6.89, 8.3], "O11": [4.23, 0.2, 7.14], "O12": [4.74, 4.0, 4.58], "O13": [1.36, 8.25, 5.72], "O14": [10.68, 7.02, 3.38], "O15": [9.12, 9.49, 0.29], "O16": [6.85, 5.17, 5.95], "O17": [9.93, 2.84, 2.06], "O18": [4.96, 5.86, 8.53], "O19": [7.55, 9.6, 9.31], "O20": [2.74, 5.62, 5.71], "O21": [7.05, 10.8, 6.62], "O22": [7.15, 7.21, 10.56], "O23": [6.08, 8.7, 4.34], "O24": [2.41, 1.27, 8.63], "O25": [8.53, 10.79, 3.04], "O26": [8.61, 3.41, 7.22], "O27": [5.68, 0.13, 3.44], "O28": [7.58, 5.42, 1.07], "O29": [0.25, 1.06, 4.26], "O30": [7.29, 3.99, 10.38], "O31": [9.87, 10.48, 9.27], "O32": [3.7, 9.11, 5.3], "O33": [3.99, 8.4, 8.26], "O34": [10.1, 6.32, 1.08], "O35": [4.88, 6.81, 5.82], "O36": [9.74, 4.17, 11.08], "O37": [2.22, 6.03, 0.09], "O38": [5.79, 3.35, 7.77], "O39": [5.4, 1.76, 5.48], "O40": [8.26, 4.4, 3.23], "O41": [3.13, 10.69, 11.05], "O42": [10.56, 3.95, 4.82], "O43": [4.65, 7.76, 10.76], "O44": [3.84, 3.52, 2.21], "O45": [0.65, 4.57, 8.17], "O46": [1.56, 3.14, 10.99], "O47": [7.77, 1.54, 8.84], "O48": [0.28, 0.12, 0.01], "O49": [0.97, 2.34, 6.91], "O50": [8.19, 2.13, 5.07], "O51": [9.76, 0.25, 6.69], "O52": [10.43, 7.45, 10.1], "O53": [6.68, 10.76, 0.66], "O54": [9.17, 5.47, 8.89], "O55": [4.88, 5.27, 11.4], "O56": [10.93, 6.08, 6.26], "O57": [7.51, 7.74, 2.2], "O58": [3.2, 4.48, 9.71], "O59": [2.13, 3.36, 4.54], "O60": [9.99, 8.19, 7.39], "O61": [2.49, 6.91, 3.2], "O62": [8.65, 6.5, 4.8], "O63": [4.62, 2.54, 10.69], "O64": [10.85, 9.64, 4.29], "O65": [10.77, 2.22, 9.39], "O66": [2.59, 9.57, 2.97], "O67": [6.43, 2.47, 2.07], "O68": [5.2, 10.3, 9.78], "O69": [3.85, 0.82, 1.68], "O70": [1.78, 10.8, 6.7], "O71": [5.13, 8.7, 1.71], "O72": [6.96, 8.06, 7.41], "Zr73": [1.81, 3.17, 8.94], "Zr74": [4.86, 4.76, 6.45], "Zr75": [8.81, 6.31, 2.68], "Zr76": [0.59, 2.77, 3.28], "Zr77": [10.78, 2.15, 0.3], "Zr78": [8.27, 11.0, 10.63], "Zr79": [2.06, 10.68, 1.35], "Zr80": [8.59, 9.63, 7.56], "Zr81": [4.85, 0.69, 11.36], "Zr82": [5.99, 8.37, 9.26], "Zr83": [1.09, 4.3, 6.12], "Zr84": [8.92, 3.3, 9.26], "Zr85": [1.01, 6.73, 1.73], "Zr86": [5.31, 10.55, 5.5], "Zr87": [2.97, 1.64, 6.38], "Zr88": [1.74, 10.13, 4.79], "Zr89": [10.83, 6.56, 8.28], "Zr90": [9.38, 0.24, 4.6], "Zr91": [4.16, 8.17, 3.35], "Zr92": [8.58, 4.17, 5.24], "Zr93": [4.9, 2.08, 3.3], "Zr94": [6.91, 7.29, 5.61], "Zr95": [7.09, 1.93, 6.89], "Zr96": [8.93, 6.11, 10.81], "Zr97": [6.99, 9.75, 2.47], "Zr98": [0.28, 0.51, 7.99], "Zr99": [10.95, 9.33, 10.79], "Zr100": [10.35, 7.87, 5.25], "Zr101": [8.01, 3.36, 1.32], "Zr102": [3.33, 10.3, 8.94], "Zr103": [2.94, 4.11, 0.49], "Zr104": [3.01, 7.53, 6.56], "Zr105": [3.26, 4.99, 3.58], "Zr106": [5.44, 4.09, 9.67], "Zr107": [3.37, 6.56, 9.74], "Zr108": [5.81, 6.78, 0.9], "Pt109": [8.55, 7.55, 0.51]}}, "gap_in_hse06_ev": 5.24, "gap_in_r2scan_ev": 4.07, "levels": [{"charges": "+4/+3", "above_valence_edge_in_hse06_ev": 0.69, "below_conduction_edge_in_hse06_ev": 4.55, "above_valence_edge_in_r2scan_ev": 0.17}, {"charges": "+3/+2", "above_valence_edge_in_hse06_ev": 1.22, "below_conduction_edge_in_hse06_ev": 4.01, "above_valence_edge_in_r2scan_ev": 0.64}, {"charges": "+2/+1", "above_valence_edge_in_hse06_ev": 4.28, "below_conduction_edge_in_hse06_ev": 0.96, "above_valence_edge_in_r2scan_ev": 3.4}, {"charges": "+1/0", "above_valence_edge_in_hse06_ev": 2.97, "below_conduction_edge_in_hse06_ev": 2.27, "above_valence_edge_in_r2scan_ev": 2.25}, {"charges": "0/−1", "above_valence_edge_in_hse06_ev": 4.63, "below_conduction_edge_in_hse06_ev": 0.61, "above_valence_edge_in_r2scan_ev": 3.63}, {"charges": "+2/0", "above_valence_edge_in_hse06_ev": 3.62, "below_conduction_edge_in_hse06_ev": 1.62, "above_valence_edge_in_r2scan_ev": 2.83}], "vertical_levels": [{"from_charge": "+4", "to_charge": "+3", "above_valence_edge_in_hse06_ev": 1.62, "below_conduction_edge_in_hse06_ev": 3.62}, {"from_charge": "+3", "to_charge": "+4", "above_valence_edge_in_hse06_ev": -0.27, "below_conduction_edge_in_hse06_ev": 5.51, "notes_on_hse06": ["Here it lies within the valence band."]}, {"from_charge": "+3", "to_charge": "+2", "above_valence_edge_in_hse06_ev": 2.1, "below_conduction_edge_in_hse06_ev": 3.14}, {"from_charge": "+2", "to_charge": "+3", "above_valence_edge_in_hse06_ev": 0.31, "below_conduction_edge_in_hse06_ev": 4.93}, {"from_charge": "+1", "to_charge": "+2", "above_valence_edge_in_hse06_ev": 2.65, "below_conduction_edge_in_hse06_ev": 2.59}, {"from_charge": "0", "to_charge": "+1", "above_valence_edge_in_hse06_ev": 0.79, "below_conduction_edge_in_hse06_ev": 4.45}, {"from_charge": "−1", "to_charge": "0", "above_valence_edge_in_hse06_ev": 2.46, "below_conduction_edge_in_hse06_ev": 2.78}], "u_by_charge_in_hse06_ev": {"+3": 0.53, "+2": 3.05, "+1": -1.31, "0": 1.66}, "states_in_hse06": [{"charge": "+4", "unpaired_electrons": 2, "carriers": "on or beside the defect", "lowest_of_the_charges_tried_at_fermi_levels": "below 0.69 eV", "formation_energy_in_r2scan_ev": -3.99, "correction_included_in_hse06_ev": 2.44, "bonds_of_the_added_Pt": "O at 1.83, O at 1.85, O at 1.97, O at 1.98 Å", "atoms_with_most_spin": [{"atom": "Pt109", "spin": 0.95}, {"atom": "O64", "spin": 0.45, "from_the_added_atom_angstrom": 1.8, "bonds": "Pt at 1.83, Zr at 2.22, Zr at 2.34, Zr at 2.79 Å"}, {"atom": "O53", "spin": 0.42, "from_the_added_atom_angstrom": 1.8, "bonds": "Pt at 1.85, Zr at 2.20, Zr at 2.32 Å"}], "other_minima": [{"uncorrected_energy_over_this_in_hse06_ev": 0.6, "unpaired_electrons": 0}], "unpaired_electrons_tried_in_either_method": [0, 2, 4], "starts": {"HSE06": 2, "r²SCAN": 29}, "largest_force_ev_per_angstrom": 0.034, "relaxed_positions_of_atoms_that_moved_over_0.15_angstrom": {"O2": [1.28, 9.93, 8.65], "O4": [8.92, 9.32, 5.36], "O5": [2.32, 8.66, -0.93], "O7": [1.32, 1.43, 1.74], "O9": [8.88, 1.75, 11.26], "O11": [4.2, 0.05, 7.24], "O13": [1.29, 8.41, 5.64], "O14": [10.65, 6.86, 3.47], "O15": [11.75, 8.74, 1.19], "O18": [5.15, 6.04, 8.61], "O19": [7.27, 9.63, 9.21], "O22": [7.3, 7.08, 10.51], "O25": [8.7, 10.57, 2.91], "O27": [5.94, 0.28, 3.58], "O29": [0.03, 0.95, 4.17], "O30": [7.22, 3.78, 10.47], "O37": [2.27, 6.17, 0.24], "O39": [5.29, 1.78, 5.68], "O41": [3.89, 11.01, 10.96], "O43": [4.92, 7.89, 10.72], "O48": [0.75, 0.11, -0.34], "O50": [8.04, 2.15, 5.05], "O51": [9.66, 0.39, 6.7], "O53": [9.47, 9.67, 0.41], "O55": [4.91, 5.4, 11.48], "O58": [3.16, 4.77, 9.7], "O63": [4.42, 2.87, 10.78], "O64": [11.0, 9.49, 3.74], "O66": [2.7, 9.63, 2.8], "O67": [6.34, 2.35, 1.78], "O68": [6.83, 10.81, 11.98], "O69": [3.98, 0.94, 1.84], "O70": [1.68, 11.05, 6.41], "O72": [7.14, 8.0, 7.23], "Zr77": [10.89, 2.04, 0.2], "Zr78": [8.25, 10.97, 10.46], "Zr79": [2.43, 10.73, 1.12], "Zr81": [5.25, 1.36, 11.77], "Zr82": [6.13, 7.9, 9.08], "Zr88": [1.83, 10.21, 4.65], "Zr90": [9.15, 0.45, 4.7], "Zr93": [4.88, 2.13, 3.45], "Zr94": [6.78, 7.17, 5.52], "Zr97": [6.84, 9.72, 2.48], "Zr98": [0.26, 0.69, 7.83], "Zr99": [11.36, 9.31, 10.46], "Zr102": [3.24, 10.27, 9.13], "Zr106": [5.43, 4.31, 9.73], "Zr107": [3.26, 6.94, 9.9], "Pt109": [10.22, 9.61, 2.09]}}, {"charge": "+3", "unpaired_electrons": 1, "carriers": "on or beside the defect", "lowest_of_the_charges_tried_at_fermi_levels": "above 0.69 eV and below 1.22 eV", "formation_energy_in_r2scan_ev": -3.82, "correction_included_in_hse06_ev": 1.61, "bonds_of_the_added_Pt": "O at 1.93, O at 1.94, O at 1.96, O at 1.97 Å", "atoms_with_most_spin": [{"atom": "Pt109", "spin": 0.6}, {"atom": "O64", "spin": 0.14, "from_the_added_atom_angstrom": 1.9, "bonds": "Pt at 1.93, Zr at 2.14, Zr at 2.21, Zr at 2.57 Å"}], "unpaired_electrons_tried_in_either_method": [1, 3], "starts": {"HSE06": 1, "r²SCAN": 19}, "largest_force_ev_per_angstrom": 0.031, "relaxed_positions_of_atoms_that_moved_over_0.15_angstrom": {"O2": [1.26, 9.92, 8.66], "O4": [8.82, 9.29, 5.37], "O5": [2.29, 8.65, -0.92], "O7": [1.33, 1.45, 1.73], "O9": [8.87, 1.76, 11.27], "O11": [4.17, 0.05, 7.25], "O14": [10.66, 6.84, 3.48], "O15": [11.75, 8.77, 1.24], "O18": [5.15, 6.02, 8.61], "O19": [7.27, 9.61, 9.24], "O22": [7.29, 7.06, 10.52], "O25": [8.69, 10.59, 2.89], "O27": [5.92, 0.26, 3.58], "O29": [0.09, 1.0, 4.18], "O30": [7.2, 3.76, 10.47], "O37": [2.27, 6.17, 0.27], "O39": [5.31, 1.77, 5.68], "O41": [3.88, 10.99, 10.98], "O43": [4.91, 7.86, 10.74], "O48": [0.77, 0.12, -0.36], "O53": [9.47, 9.67, 0.33], "O58": [3.16, 4.78, 9.72], "O63": [4.4, 2.85, 10.77], "O64": [10.95, 9.52, 3.91], "O66": [2.7, 9.62, 2.82], "O67": [6.33, 2.35, 1.78], "O68": [6.81, 10.8, 12.0], "O69": [3.97, 0.94, 1.84], "O70": [1.67, 11.04, 6.42], "O72": [7.14, 7.97, 7.27], "Zr77": [10.88, 2.03, 0.2], "Zr79": [2.41, 10.72, 1.14], "Zr81": [5.24, 1.35, 11.77], "Zr82": [6.12, 7.9, 9.1], "Zr88": [1.79, 10.19, 4.65], "Zr90": [9.24, 0.39, 4.66], "Zr93": [4.87, 2.11, 3.46], "Zr94": [6.81, 7.18, 5.53], "Zr98": [0.25, 0.68, 7.83], "Zr99": [11.31, 9.33, 10.49], "Zr102": [3.21, 10.27, 9.14], "Zr106": [5.42, 4.3, 9.73], "Zr107": [3.23, 6.96, 9.91], "Pt109": [10.22, 9.63, 2.12]}}, {"charge": "+2", "unpaired_electrons": 0, "carriers": "on or beside the defect", "lowest_of_the_charges_tried_at_fermi_levels": "above 1.22 eV and below 3.62 eV", "formation_energy_in_r2scan_ev": -3.18, "correction_included_in_hse06_ev": 0.93, "bonds_of_the_added_Pt": "O at 1.99, O at 2.02, O at 2.03, O at 2.04 Å", "unpaired_electrons_tried_in_either_method": [0, 2], "starts": {"HSE06": 1, "r²SCAN": 14}, "largest_force_ev_per_angstrom": 0.045, "relaxed_positions_of_atoms_that_moved_over_0.15_angstrom": {"O2": [1.24, 9.92, 8.66], "O4": [8.76, 9.24, 5.39], "O5": [2.29, 8.64, -0.94], "O7": [1.31, 1.46, 1.7], "O9": [8.85, 1.76, 11.27], "O11": [4.15, 0.06, 7.25], "O14": [10.67, 6.86, 3.48], "O15": [11.78, 8.8, 1.21], "O18": [5.14, 6.02, 8.62], "O19": [7.25, 9.6, 9.25], "O22": [7.3, 7.06, 10.53], "O25": [8.62, 10.65, 2.92], "O27": [5.87, 0.25, 3.56], "O30": [7.19, 3.77, 10.46], "O37": [2.27, 6.17, 0.27], "O39": [5.32, 1.77, 5.67], "O41": [3.84, 10.97, 10.99], "O43": [4.9, 7.85, 10.75], "O48": [0.76, 0.13, -0.39], "O53": [9.46, 9.65, 0.28], "O58": [3.14, 4.77, 9.72], "O63": [4.39, 2.83, 10.76], "O64": [10.9, 9.59, 4.04], "O66": [2.69, 9.63, 2.84], "O67": [6.31, 2.34, 1.77], "O68": [6.79, 10.8, 12.0], "O69": [3.93, 0.93, 1.84], "O70": [1.66, 11.04, 6.43], "O72": [7.15, 7.94, 7.29], "Zr77": [10.86, 2.02, 0.2], "Zr79": [2.35, 10.69, 1.14], "Zr81": [5.21, 1.32, 11.78], "Zr82": [6.12, 7.89, 9.11], "Zr93": [4.84, 2.1, 3.45], "Zr98": [0.23, 0.67, 7.83], "Zr99": [11.28, 9.33, 10.5], "Zr102": [3.18, 10.26, 9.14], "Zr106": [5.4, 4.28, 9.73], "Zr107": [3.23, 6.95, 9.91], "Pt109": [10.19, 9.67, 2.13]}}, {"charge": "+1", "unpaired_electrons": 1, "carriers": "on or beside the defect", "formation_energy_in_r2scan_ev": 0.23, "correction_included_in_hse06_ev": 0.39, "bonds_of_the_added_Pt": "O at 2.09, O at 2.14, O at 2.23, O at 2.30 Å", "atoms_with_most_spin": [{"atom": "Pt109", "spin": 0.69}, {"atom": "O25", "spin": 0.1, "from_the_added_atom_angstrom": 2.2, "bonds": "Zr at 1.99, Zr at 1.99, Pt at 2.23 Å"}], "unpaired_electrons_tried_in_either_method": [1, 3], "starts": {"HSE06": 1, "r²SCAN": 17}, "largest_force_ev_per_angstrom": 0.01, "relaxed_positions_of_atoms_that_moved_over_0.15_angstrom": {"O2": [1.22, 9.92, 8.67], "O4": [8.72, 9.21, 5.39], "O5": [2.29, 8.6, -1.0], "O7": [1.28, 1.45, 1.7], "O9": [8.84, 1.75, 11.28], "O11": [4.14, 0.06, 7.26], "O14": [10.69, 6.88, 3.47], "O15": [11.89, 8.78, 1.15], "O18": [5.13, 6.01, 8.63], "O19": [7.23, 9.61, 9.24], "O22": [7.3, 7.06, 10.53], "O25": [8.4, 10.95, 3.03], "O30": [7.18, 3.77, 10.46], "O31": [9.8, 10.38, 9.17], "O37": [2.27, 6.16, 0.25], "O39": [5.3, 1.76, 5.68], "O41": [3.81, 10.94, 11.0], "O43": [4.91, 7.85, 10.75], "O48": [0.72, 0.12, -0.39], "O51": [9.63, 0.34, 6.66], "O53": [9.4, 9.56, 0.21], "O58": [3.14, 4.74, 9.72], "O63": [4.4, 2.81, 10.76], "O67": [6.28, 2.33, 1.78], "O68": [6.78, 10.78, 12.01], "O69": [3.88, 0.95, 1.84], "O70": [1.64, 11.02, 6.47], "O72": [7.17, 7.92, 7.31], "Zr77": [10.84, 2.02, 0.21], "Zr79": [2.3, 10.66, 1.15], "Zr81": [5.18, 1.29, 11.8], "Zr82": [6.12, 7.89, 9.11], "Zr93": [4.81, 2.09, 3.45], "Zr98": [0.2, 0.66, 7.84], "Zr99": [11.26, 9.32, 10.51], "Zr102": [3.17, 10.24, 9.14], "Zr106": [5.39, 4.27, 9.73], "Zr107": [3.24, 6.93, 9.9], "Pt109": [10.05, 9.71, 2.19]}}, {"charge": "0", "unpaired_electrons": 0, "carriers": "on or beside the defect", "lowest_of_the_charges_tried_at_fermi_levels": "above 3.62 eV and below 4.63 eV", "formation_energy_in_r2scan_ev": 2.48, "bonds_of_the_added_Pt": "O at 1.91, O at 2.03, Zr at 2.59, Zr at 3.02 Å", "unpaired_electrons_tried_in_either_method": [0, 2], "starts": {"HSE06": 2, "r²SCAN": 24}, "largest_force_ev_per_angstrom": 0.016, "relaxed_positions_of_atoms_that_moved_over_0.15_angstrom": {"O2": [1.46, 9.91, 9.16], "O4": [8.59, 8.87, 5.39], "O9": [8.77, 1.73, 11.2], "O15": [9.11, 9.56, -0.05], "O16": [6.82, 5.12, 5.81], "O19": [7.4, 9.41, 9.18], "O22": [7.17, 6.76, 10.36], "O23": [5.99, 8.82, 4.39], "O27": [5.73, 0.32, 3.54], "O30": [7.17, 3.7, 10.42], "O31": [9.84, 10.43, 9.12], "O33": [4.11, 8.5, 8.37], "O34": [10.23, 6.01, 1.14], "O36": [9.61, 4.04, 11.09], "O39": [5.32, 1.82, 5.62], "O40": [8.2, 4.2, 3.23], "O41": [3.36, 10.76, 11.21], "O43": [4.86, 7.86, 10.73], "O46": [1.46, 3.26, 10.95], "O54": [9.3, 5.38, 8.95], "O57": [7.36, 7.38, 2.69], "O58": [3.17, 4.62, 9.65], "O62": [8.77, 6.29, 4.85], "O63": [4.38, 2.81, 10.85], "O67": [6.21, 2.38, 1.81], "O68": [5.46, 11.16, 9.9], "O69": [3.76, 0.93, 1.87], "O72": [7.15, 7.79, 7.27], "Zr75": [8.9, 6.06, 2.73], "Zr78": [7.88, 10.98, 10.44], "Zr81": [4.96, 1.05, 11.63], "Zr82": [6.15, 7.82, 9.05], "Zr94": [6.99, 7.24, 5.4], "Zr96": [9.06, 6.03, 10.86], "Zr97": [6.86, 9.82, 2.65], "Zr99": [11.06, 9.39, 10.6], "Zr101": [7.94, 3.24, 1.24], "Zr102": [3.67, 10.47, 9.15], "Zr107": [3.4, 6.68, 9.84], "Pt109": [8.39, 8.3, 1.2]}}, {"charge": "−1", "unpaired_electrons": 1, "carriers": "on or beside the defect", "lowest_of_the_charges_tried_at_fermi_levels": "above 4.63 eV", "formation_energy_in_r2scan_ev": 6.11, "correction_included_in_hse06_ev": -0.25, "bonds_of_the_added_Pt": "O at 1.98, Zr at 2.65, Zr at 2.79, Zr at 2.83, Zr at 2.85 Å", "atoms_with_most_spin": [{"atom": "Pt109", "spin": 0.4}, {"atom": "O57", "spin": 0.15, "from_the_added_atom_angstrom": 2.5, "bonds": "Zr at 2.02, Zr at 2.21, Zr at 2.40, Zr at 2.68 Å"}, {"atom": "Zr108", "spin": 0.12, "from_the_added_atom_angstrom": 2.8, "bonds": "O at 2.10, O at 2.11, O at 2.16, O at 2.18, O at 2.27, O at 2.43, O at 2.68, Pt at 2.85 Å"}, {"atom": "O15", "spin": 0.1, "from_the_added_atom_angstrom": 2.0, "bonds": "Pt at 1.98, Zr at 2.03, Zr at 2.03 Å"}], "unpaired_electrons_tried_in_either_method": [1], "starts": {"HSE06": 1, "r²SCAN": 16}, "largest_force_ev_per_angstrom": 0.021, "relaxed_positions_of_atoms_that_moved_over_0.15_angstrom": {"O1": [4.72, 6.26, 2.6], "O2": [1.46, 9.9, 9.17], "O9": [8.78, 1.75, 11.18], "O15": [9.21, 9.78, 0.1], "O16": [6.8, 5.12, 5.78], "O17": [9.87, 2.71, 2.0], "O19": [7.42, 9.37, 9.22], "O22": [7.09, 6.6, 10.2], "O23": [5.95, 8.89, 4.43], "O27": [5.75, 0.3, 3.49], "O30": [7.17, 3.68, 10.4], "O31": [9.84, 10.4, 9.13], "O33": [4.1, 8.51, 8.32], "O34": [10.2, 6.01, 1.15], "O36": [9.59, 4.06, 11.11], "O41": [3.39, 10.74, 11.2], "O43": [4.85, 7.87, 10.68], "O47": [7.8, 1.44, 8.72], "O48": [0.42, 0.12, -0.08], "O54": [9.31, 5.37, 8.96], "O55": [4.81, 5.41, 11.31], "O57": [7.26, 7.38, 3.1], "O58": [3.16, 4.61, 9.64], "O62": [8.82, 6.29, 4.91], "O63": [4.41, 2.82, 10.83], "O67": [6.23, 2.39, 1.8], "O68": [5.45, 11.17, 9.87], "O69": [3.77, 0.93, 1.85], "O72": [7.09, 7.88, 7.18], "Zr78": [7.91, 10.98, 10.46], "Zr81": [4.98, 1.05, 11.61], "Zr82": [6.15, 7.81, 8.98], "Zr94": [6.98, 7.22, 5.29], "Zr97": [6.9, 9.7, 2.65], "Zr99": [11.05, 9.4, 10.63], "Zr102": [3.67, 10.47, 9.14], "Pt109": [8.29, 8.24, 0.94]}}]}